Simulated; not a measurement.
{"formula": "Pd2Ga", "space_group": "Pnma", "property": "relaxed structure and ground state", "method": {"name": "RPBE", "program": "dft", "in_general": "The crystal is relaxed with density functional theory in a plane-wave PAW code, using RPBE, a GGA functional, with spin. DFT starts from a learned potential's guess (PET-MAD or PET-OMat) where that lies near the starting structure, and from the starting structure too where the guess goes far. A few collinear magnetic orders are tried wherever a moment survives, and the relaxation keeps the starting symmetry unless such an order lowers it. All this is at 0 K, for perfectly ordered crystals, without zero-point energy, spin–orbit coupling, a Hubbard U or long-range dispersion forces."}, "values": {"volume_Å3_per_atom": 15.45, "density_g_per_cm3": 10.12, "formation_energy_eV_per_atom": -0.614, "band_gap_eV": 0.0, "magnetic_order": "none"}, "structure": {"cell": {"a": 5.642, "b": 4.131, "c": 7.955}, "sites": [["Pd", "4c", 0.0415, 0.25, 0.2075], ["Pd", "4c", 0.1638, 0.25, 0.5662], ["Ga", "4c", 0.2057, 0.25, 0.8916]], "relaxed_in": "RPBE", "starting_structure": "a measured one from the Crystallography Open Database", "before_relaxation": {"space_group": "Pnma", "cell": {"a": 5.483, "b": 4.056, "c": 7.786}, "sites": [["Pd", "4c", 0.0429, 0.25, 0.2106], ["Pd", "4c", 0.1651, 0.25, 0.5666], ["Ga", "4c", 0.2016, 0.25, 0.8932]]}}, "measured": ["Measured at 295 K: a = 5.483 Å, b = 4.056 Å and c = 7.786 Å (Kovnir et al., Zeitschrift für Kristallographie - New Crystal Structures 223, 7, 2008; COD 8102983). The relaxed volume is 7.1% larger. In the measured cell, the relaxed fractional coordinates put every atom within 0.03 Å of its measured place."], "notes_on_the_results": {"notes": ["Relaxed Pd₂Ga: space group Pnma, 12 atoms in the primitive cell, 15.45 Å³ per atom, 10.12 g/cm³", "Neighbours: Pd1 has 5 Ga (2 at 2.61, 1 at 2.68 and 2 at 2.91 Å) and 8 Pd at 2.88 to 3.05 Å. Pd2 has 5 Ga (3 at 2.60, 1 at 2.61 and 1 at 3.08 Å) and 8 Pd at 2.88 to 3.05 Å. Ga has 10 Pd at 2.60 to 3.08 Å. The shortest Ga–Ga distance is 3.55 Å.", "Formation energy: −0.614 eV per atom, from fcc Pd (space group Fm-3m, ferromagnetic in RPBE, unlike the real metal) and α-Ga (space group Cmce).", "Magnetism: no moments. No lower state came from starting with parallel spins.", "Band gap (RPBE): none, so it is a metal. The density of states at the Fermi level, averaged over about 0.1 eV, is 0.44 per eV per atom."]}, "run_times": {"this_calculation": ["RPBE single point, 5 runs (12 atoms): from 5 s (180 k-points, light settings) to 14 s (490 k-points) on 4 vCPUs (AMD EPYC), summing to 45 s.", "RPBE relaxation, 2 runs (12 atoms): 7 s (210 k-points, 6 steps) and 11 s (490 k-points, 5 steps) on 16 vCPUs (AMD EPYC).", "RPBE single point with band energies (12 atoms, 240 k-points, bands at 212 k-points): 8 s on 16 vCPUs (AMD EPYC).", "Together these used 9.9 vCPU-minutes."]}}